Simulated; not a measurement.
{"formula": "Ba6Bi3O", "space_group": "Cmc2_1", "property": "Bader charges", "method": {"name": "r²SCAN+rVV10, with Bader's analysis of the density", "program": "our DFT code", "known_error": "In our tests on over 100 crystals, our DFT code's and VASP's mean charges of an element differed by 0.01 e in the median, and by about 0.3 e at most, in perchlorates, where our DFT code's match a calculation with all the electrons."}, "notes": ["Sites are numbered by element in the order of the structure's list, and are given only where an element's atoms differ by 0.05 e or more.", "A Bader charge is not an oxidation state: in a salt it's usually smaller, and in an alloy it also counts how the atoms share the space.", "Our own script averages the atoms' charges, and gives any maximum of the density on a bond between two like atoms of a non-metal or metalloid to those atoms.", "Electrons between the atoms, as in an electride, count as an atom's unless the density has a maximum there.", "The values leave out spin–orbit coupling.", "The remaining notes are on the crystal's structure and ground state.", "r²SCAN+rVV10 can give a metal moments that are too large, or that the real one lacks, and can choose the wrong order."], "structure": {"cell": {"a": 13.512, "b": 16.732, "c": 8.026}, "sites": [["Ba", "4a", 0, 0.0478, 0], ["Ba", "4a", 0, 0.2126, 0.4359], ["Ba", "8b", 0.1459, 0.2569, 0.9859], ["Ba", "8b", 0.1534, 0.4836, 0.4377], ["Bi", "4a", 0, 0.3767, 0.7173], ["Bi", "8b", 0.1783, 0.105, 0.6691], ["O", "4a", 0, 0.1859, 0.1195]], "relaxed_in": "r²SCAN+rVV10", "starting_structure": "a calculated one from the Alexandria database"}, "values": {"mean_charges_e": {"Ba": 1.23, "Bi": -1.97, "O": -1.48}, "charges_of_unlike_sites_e": {"Ba1": 1.31, "Ba2": 1.26, "Ba3": 1.27, "Ba4": 1.15, "Bi1": -2.08, "Bi2": -1.92}, "mean_basin_volumes_Å3": {"Ba": 36.2, "Bi": 71.5, "O": 22.0}}, "ground_state": {"method": "r²SCAN+rVV10", "program": "our DFT code", "energy_above_hull_meV_per_atom": 120, "magnetic_order": "ferromagnetic", "kind_of_order_is_decided_in_this_method": false}, "run_times": {"this_property": ["Our DFT code, r²SCAN+rVV10 single point with Bader charges (20 atoms, 90 k-points, spin-polarised): 2.6 min on 16 vCPUs (AMD EPYC)."]}}